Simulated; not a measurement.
{"material": "amorphous Zn₄₂Ge₃₀Si₂₀In₈ oxide", "nominal_atomic_percent": {"Ge": 11.81, "In": 3.15, "O": 60.63, "Si": 7.87, "Zn": 16.54}, "how_its_cells_were_made": "The learned potential PET-MAD-S 1.6 cooled 6 melts of about 102 atoms (starting temperature 3200 to 3900 K) at 71 to 87 K/ps, with its pressure corrected to DFT's, to 45% of their starting temperature, and then to 300 K in a few ps. VASP, in r²SCAN+rVV10 without spin, then relaxed each glass's atoms and volume at 0 K. Springs kept the hot anions from pairing. So fast a quench leaves more disorder than a real glass has, and the composition may really crystallise or unmix.", "cell": "Number 4 of 6. One cell's values scatter about the glass's.", "atoms_in_the_cell": {"Ge": 12, "In": 2, "O": 60, "Si": 8, "Zn": 17}, "structure": {"method": "A learned potential's quench, last relaxed in r²SCAN+rVV10 by our DFT code.", "cubic_cell_side_angstrom": 10.952, "positions_angstrom": {"Ge": [[2.99, 7.55, 2.95], [10.27, 5.65, 3.72], [6.6, 0.78, 5.77], [4.28, 0.11, 10.26], [6.48, 2.71, 3.27], [9.53, 8.7, 8.93], [2.66, 6.55, 9.07], [7.05, 10.93, 8.85], [10.69, 3.57, 7.8], [3.66, 10.05, 4.81], [7.31, 4.95, 1.25], [8.16, 1.0, 0.8]], "In": [[10.19, 3.59, 10.71], [0.13, 6.84, 0.7]], "O": [[8.98, 4.83, 4.6], [9.36, 7.51, 10.21], [0.72, 4.6, 3.52], [2.68, 10.65, 6.2], [5.81, 7.5, 0.09], [10.78, 9.9, 9.12], [1.42, 0.71, 4.23], [7.92, 9.44, 8.66], [3.63, 6.05, 10.44], [7.02, 10.23, 5.05], [7.45, 0.95, 7.39], [7.36, 1.12, 10.13], [5.3, 10.69, 8.77], [7.7, 7.39, 4.72], [1.25, 2.44, 2.16], [0.2, 0.13, 2.03], [3.28, 4.25, 5.66], [0.75, 4.09, 6.48], [4.83, 2.58, 2.8], [0.25, 8.95, 0.71], [9.68, 6.29, 2.19], [7.92, 5.81, 7.51], [6.02, 3.97, 7.44], [3.34, 7.75, 8.0], [7.63, 3.56, 2.24], [5.63, 6.44, 6.36], [5.85, 6.04, 9.01], [10.05, 1.85, 3.72], [4.0, 6.54, 3.94], [4.04, 1.76, 10.61], [9.26, 3.04, 6.94], [10.53, 6.97, 4.85], [5.21, 10.12, 0.44], [6.47, 8.83, 2.29], [0.38, 9.55, 5.56], [7.0, 6.22, 2.36], [9.5, 2.04, 0.77], [8.86, 10.34, 0.72], [2.5, 5.05, 8.16], [1.36, 7.16, 2.5], [0.65, 4.68, 0.82], [0.41, 1.07, 6.69], [8.43, 4.85, 10.86], [4.59, 8.99, 5.94], [10.34, 4.84, 8.96], [0.1, 2.4, 9.09], [5.71, 4.8, 0.43], [9.67, 9.04, 2.84], [7.04, 1.08, 2.16], [9.93, 7.79, 7.48], [2.99, 4.35, 2.04], [4.51, 10.84, 3.6], [1.95, 6.48, 6.05], [2.52, 8.88, 4.06], [7.37, 2.02, 4.73], [5.89, 4.12, 4.43], [2.87, 10.27, 9.53], [5.02, 1.33, 6.13], [1.28, 7.27, 9.86], [3.84, 8.25, 1.6]], "Si": [[5.23, 6.09, 10.49], [1.41, 4.05, 2.14], [5.35, 8.64, 1.15], [2.13, 4.94, 6.56], [1.11, 0.05, 5.69], [6.31, 5.59, 7.54], [0.44, 1.34, 3.07], [10.19, 9.89, 1.56]], "Zn": [[4.05, 2.89, 1.13], [4.05, 4.56, 3.7], [4.85, 3.22, 6.02], [8.15, 7.79, 2.76], [8.92, 6.81, 6.1], [6.36, 8.41, 5.48], [0.62, 7.81, 6.44], [9.31, 2.93, 4.97], [0.06, 0.64, 8.45], [1.42, 9.25, 10.18], [6.34, 10.53, 3.13], [3.7, 9.65, 7.76], [7.54, 2.94, 7.58], [8.75, 5.96, 9.24], [3.83, 7.07, 5.97], [7.04, 5.61, 4.27], [0.34, 8.55, 3.82]]}}, "density": {"method": "The volume that VASP's r²SCAN+rVV10 gave after the learned potential's quench.", "known_error": "It was 4% from the measured density (root mean square) in 45 oxide glasses and dense films.", "g_per_cm3": 4.29}, "thermal_conductivity": {"method": "Calculated by the harmonic theory of Allen and Feldman, in r²SCAN+rVV10 without spin, by our plane-wave PAW DFT code. That relaxed the cell's atoms again at its volume, to 0.003 eV/Å, and found its force constants by perturbation theory, at 500 eV and Γ. They were interpolated to 4×4×4 wavevectors, with the long-ranged forces of the Born charges. A mode's diffusivity sums its couplings to the others by the heat flux, and we gave that sum's delta function a Gaussian's standard deviation of 1.1 meV, which is four spacings of the lower half of the modes. The modes have Bose–Einstein statistics, and the structure is frozen at every temperature. Anharmonicity, the long free paths of sound waves, any electrons' heat and a film's interfaces are left out.", "known_error": "It usually reads low, and it failed its check on films. For about 55 bulk oxide glasses at room temperature, it gave a median 0.8 of the measured value, and 0.65 to 1.1 for eight in ten. About a quarter of those were measured as diffusivities, which we multiplied by our own heat capacities. For 19 oxide and nitride films the median was 0.8 too, but that range was 0.5 to 1.6, and it predicted the changes between one laboratory's films no better than assuming none. In–Zn and In–Ga–Zn oxides read 0.45 to 0.75, and no oxide of Hf or Zr could be checked. Other temperatures are nearly unchecked, and the cold values can be much lower still, as Si₃N₄'s was at 100 K.", "at_300_k_w_per_m_k": 0.631, "along_x_y_and_z_at_300_k_w_per_m_k": [0.588, 0.633, 0.671], "by_temperature_w_per_m_k": {"100 K": 0.389, "150 K": 0.493, "200 K": 0.557, "250 K": 0.6, "300 K": 0.631, "400 K": 0.67, "500 K": 0.693, "600 K": 0.707}}, "dielectric_response": {"method": "Perturbation theory in r²SCAN+rVV10 by our DFT code, on a shifted 2×2×2 mesh, with the ions' part from the harmonic modes at Γ. One soft mode can dominate that part in a cell.", "known_error": "These weren't themselves checked against measurements. In 356 oxide cells both constants were a median 2% above those of a method in VASP, whose static constant erred by about 25% against measured oxides. That one was 1.6 to 1.8 times too high for five of nine films with much La or Zr, and only 0.4 to 0.6 of the four highest measured constants, those of Nb₂O₅, SrTa₂O₆, LaLuO₃ and a bismuth borate.", "electronic_dielectric_constant": 3.09, "static_dielectric_constant": 9.0, "mean_born_charges_e": {"Ge": 3.28, "In": 3.25, "O": -1.8, "Si": 3.3, "Zn": 2.08}}, "run_times": ["r²SCAN+rVV10 relaxation, perturbation theory with a field and Allen–Feldman sums in our DFT code (99 atoms): 510 s on 16 vCPUs (AMD EPYC)."]}